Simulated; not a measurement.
{"formula": "Zn3O(SO4)2", "space_group": "P2_1/m", "property": "point defect", "of": {"defect": "N on O's site", "site": ["O", "2e", 0.1301, 0.25, 0.008]}, "method": {"name": "r²SCAN supercell at one k-point, searched from several starting structures in PBEsol, corrected for its size, and set against HSE06's band edges", "program": "VASP 6.6.1, with our DFT code for the band edges and the permittivity, and pydefect 0.10.1 for the correction", "known_error": "Twenty-four acceptors' levels were 0.26 eV from measured ones on average, and mostly too deep; formation energies were 0.5 eV off for Schottky and Frenkel pairs, nearly all in halides, and a like calculation of neutral oxygen vacancies was 0.8 eV off."}, "notes": ["N₂ and O₂ are taken as no richer than at 1000 K and 1 bar, and all else is at 0 K.", "Each charge's spin was chosen at a k-point that splits degenerate levels, and in PBEsol unless another came close there, so a higher one may be the true one. Only the nearest neighbours are listed, so longer bonds may be left out. HSE06 often makes so wide a gap too narrow, by a few tenths of an eV or, in the widest, by over 2 eV, so levels may lie further from one edge or both than is given, and one just inside the true gap may be missed. The edges' error also passes into the formation energies of charged states, and of those with a shallow or localised carrier.", "The remaining notes are on the crystal's structure and ground state.", "The gap in r²SCAN is typically 20 to 30% too narrow, by our tests."], "structure": {"cell": {"a": 7.397, "b": 6.651, "c": 7.934, "beta": 117.83}, "sites": [["Zn", "2a", 0, 0, 0], ["Zn", "2e", 0.1662, 0.25, 0.7778], ["Zn", "2e", 0.3743, 0.25, 0.2572], ["S", "2e", 0.5556, 0.25, 0.7143], ["S", "2e", 0.8489, 0.25, 0.3], ["O", "2e", 0.1301, 0.25, 0.008], ["O", "2e", 0.3983, 0.25, 0.5135], ["O", "2e", 0.4529, 0.25, 0.8351], ["O", "2e", 0.6333, 0.25, 0.2556], ["O", "2e", 0.9775, 0.25, 0.506], ["O", "4f", 0.1085, 0.5698, 0.7869], ["O", "4f", 0.3108, 0.5703, 0.2422]], "relaxed_in": "r²SCAN", "starting_structure": "a measured one from the Crystallography Open Database"}, "values": {"host_band_gap_eV": 5.62, "stable_charges": null, "transition_levels": [{"charges": "+1/0", "above_valence_band_eV": null, "below_conduction_band_eV": null}, {"charges": "0/-1", "above_valence_band_eV": 1.95, "below_conduction_band_eV": 3.67}], "formation_energy_with_fermi_level_at_valence_band_top_eV": {"+1": null, "0": 4.04, "-1": 5.99}, "formation_energy_with_fermi_level_in_mid_gap_eV": 3.18, "growth_for_these_energies": {"favours_the_defect": "most", "chemical_potentials_from_elements_at_0_K_eV": {"N": -1.03, "O": -1.86}, "in_equilibrium_with": ["the phases into which the crystal would decompose, in its place", "N₂ gas at 1000 K and 1 bar", "solid ZnSO₄ (structure by analogy)", "solid ZnS from the Materials Project"]}, "unpaired_electrons": {"+1": null, "0": 1, "-1": 0}, "capture_of_a_carrier": {"charge_before": 0, "captures": "electron", "zero_phonon_line_eV": 3.67, "relaxation_energy_eV": 1.09, "mean_phonon_energy_meV": 65, "huang_rhys_factor": 16.8, "classical_barrier_to_nonradiative_capture_eV": 1.54, "emission_peak_if_radiative_eV": 2.58, "emission_width_at_300_K_eV": 0.68}}, "ground_state": {"method": "r²SCAN", "program": "our DFT code", "energy_above_hull_meV_per_atom": 6, "magnetic_order": "none"}, "notes_on_the_results": {"notes": ["Charges from +1 to −1 were calculated, in a supercell of 84 atoms whose images lie 9.9 Å apart. There, at one mean-value k-point, away from Γ, VASP relaxed twelve defect structures with PBEsol, and then, with r²SCAN, the best at each charge that the defect held. A relaxation stops, often at its first step in the second functional, once it is predicted to gain under 4 meV more in the first or 8 meV in the second, and that gain is counted. One that runs out of steps may have up to 50 meV left. The size correction (after Kumagai and Oba) uses a static permittivity of 7.2 to 14.0 by axis. Of three sites it is on the one that is lowest at a charge of −1, by 0.18 and 0.32 eV in PBEsol. Its other charges were started only there, and on another site its levels may differ. Of the seven sites that O has, only three were calculated.", "Aligned by the mean electrostatic potential, HSE06's valence-band top lies 0.96 eV below r²SCAN's, and its conduction-band bottom 0.51 eV above r²SCAN's, whose gap is 4.15 eV with the supercell's settings. Unless it is said below, a deep level stays put while those edges move, so its depth changes by that edge's shift.", "At a charge of −1, it has 4 Zn at 1.86 to 1.90 Å, where O had 4 Zn at 1.91 to 1.97 Å. At a charge of 0, with one unpaired electron and 61% of the atoms' spin on one N, it has 4 Zn at 1.90 to 1.97 Å, where O had 4 Zn at 1.91 to 1.97 Å. At a charge of +1, with two unpaired electrons and 44% of the atoms' spin on one N, it has 4 Zn at 1.96 to 1.99 Å, where O had 4 Zn at 1.91 to 1.97 Å.", "These energies put the crystal 6 meV per atom above its competing phases of other formulas, which is within the functional's error, so it is taken as level with them, which narrows the chemical potentials' range or fixes them.", "At a charge of 0 the defect can capture an electron from the conduction-band bottom, which frees 3.67 eV. The atoms then move, by 3.5 amu^½ Å in mass-weighted distance, and give 1.09 eV to phonons, so the emission peaks at 2.58 eV. Of that relaxation, 0.47 eV is the correction for the cell's size, mostly for the ions' polarisation beyond it. The motion and its forces are only those within the cell. By the forces that set off that motion, the phonons' mean energy is 65 meV, and so the Huang–Rhys factor is 17. That makes the band 0.62 eV wide at half its height in the cold, and 0.68 eV at 300 K. The two states' parabolas cross 1.5 eV up, which is the classical barrier to capture without light. Any error in HSE06's gap passes into these energies. Stiff modes rule the phonons' mean energy, so the Huang–Rhys factor is a lower bound. In our tests in GaN, this method's emission peaks were 0.15 to 0.9 eV too low.", "This method gives each carrier all of its band edge's move from r²SCAN to HSE06, or none of it, though a carrier may really take a part. Carriers that several atoms near the defect share are given none, which may leave the calculated state too low at a charge of +1 and 0. So the energy at a charge of +1 turns on that, and isn't settled. That leaves the list of stable charges and the level (+1/0) unsettled.", "With two or more holes, this defect may have a lower structure than the search found, since the atoms around it can then bond or move in more ways than were tried. So the values that this is likeliest to change aren't given, and the others are for the structures that were found."]}, "run_times": {"this_property": ["Our DFT code, r²SCAN single point (28 atoms, 36 k-points): 11 s on 4 vCPUs (AMD EPYC).", "Our DFT code, HSE06 single point (28 atoms, 20 k-points): 59 s on 16 vCPUs (AMD EPYC).", "Our DFT code, r²SCAN single point with band energies (28 atoms, 64 k-points, bands at 4 k-points): 9 s on 16 vCPUs (AMD EPYC).", "Our DFT code, r²SCAN DFPT Γ-point phonons, permittivity and Born charges with their ground state (28 atoms, 36 k-points, further k-points of its own for the field's response): 91 s on 16 vCPUs (AMD EPYC).", "pydefect, finite-size charge corrections, 13 runs: 2 to 3 s each on 4 vCPUs (AMD EPYC), summing to 31 s.", "Its runs, timed or not, include those on the perfect crystal, and any on an element, but not those behind its hull of competing phases."]}}